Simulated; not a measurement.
{"material": "PtAl₂ on AlN(000-1)", "family": "contacts to nitride semiconductors", "design": {"semiconductor": "AlN", "face": "(000-1)", "contact": "PtAl2"}, "name": "PtAl₂ on AlN(000-1)", "semiconductor": "AlN", "semiconductor_face": "(000-1)", "contact": "PtAl2", "contact_structure": "relaxed from COD 9009032", "contact_space_group": "Fm-3m", "spin": "none, so any magnetic order is left out", "terminating_element": null, "segregated_element": null, "method": "Periodic cells of alternating semiconductor and contact, each with two interfaces and its own orientation of the contact, which takes the strain. The learned potential PET-MAD chose each cell's endings and arrangement. Our DFT code then relaxed all but the semiconductor's middle in r²SCAN (PAW, 480 eV). A barrier joins r²SCAN's Fermi level to the bulk's HSE06 band edges through the electrostatic potential in that middle, with spin–orbit coupling in the valence edge. It is the named face's, and the interface energy is the mean of that face's and the opposite one's. The interface energy is against the bulk semiconductor and the strained contact, whose strain energy is the learned potential's, at the chemical potentials given, which are in the middle of any range that is left free, and against the pure element for any added atoms. That with no reservoir has each cell at the potentials that favour it least, of those that the two crystals allow. A relaxation has settled once its forces are under 0.12 eV/Å and the next step promises under 0.03 eV, or once they are under 0.35 eV/Å and two steps have gained under 0.03 eV.", "check_against_measurements": {"summary": "This method failed its comparison with measurements on such contacts. Against published electron barriers of 13 contacts on GaN and AlN, it was 1.16 eV off (root mean square), though studies of n-type and p-type layers differ by more than that among themselves. Within one study, the difference between two contacts was 1.00 eV off, which is worse than the 0.42 eV of predicting none. AlGaN₂, BN, most compounds and interface energies are unchecked. That comparison came before the search was made to favour stoichiometric faces, and a rerun of most of its cases was still worse than predicting none. The calculated gaps of GaN and AlN are 3.15 and 5.61 eV, against a measured 3.43 (Liu et al., MRS Proceedings) and 6.02 (Physical Review B 82, 075208, 2010). So these values are this method's, and aren't known to be a real contact's.", "properties": {}}, "notes": ["with one cell, the barrier is that of the arrangement found, and another search could give a different one", "on this polar face the barrier is rough, as the potential's slope in the semiconductor's middle is followed in a straight line to the face", "every interface is clean and at 0 K; the search lets the outer 3 to 4 Å of each crystal mix, which for a reactive metal can take up most or all of the contact, as that may be only 11 Å thick", "the search is short and can miss the lowest arrangement, and the barriers have no image lowering or band bending", "the k-mesh is shifted to leave out the zone's centre, so states at a band's very edge aren't sampled; a negative barrier means that the Fermi level lies in the band, and its size is rough", "VASP supplied the band edges' small steps from the k-mesh to the true extrema, and the spin–orbit shift", "in choosing the cells, any more or less N than a stoichiometric face has was priced at whichever end of the semiconductor's range of chemical potentials favours it least", "the search could add or remove outer atoms, so the element that meets the contact needn't be the one that usually ends this face"], "electron_barrier_eV": 2.39, "hole_barrier_eV": 3.22, "hse06_band_gap_eV": 5.61, "interface_energy_J_per_m2": 2.02, "interface_energy_with_no_reservoir_J_per_m2": 2.82, "values_are": "means over the cells", "cells_without_a_result": 0, "barrier_standard_error_eV": 0.27, "barrier_standard_error_is": "from the 0.27 eV by which such a contact's cells usually scatter", "chemical_potentials_against_the_elements_eV": {"Al": -0.73, "N": -2.54, "Pt": -1.45}, "cells": [{"contact_face": "(111)", "contact_strains_percent": [-1.6, -1.6], "area_angstrom2": 58.5, "formula": "Al91N63Pt18", "electron_barrier_eV": 2.39, "hole_barrier_eV": 3.22, "interface_energy_J_per_m2": 2.02, "rough_electron_barrier_at_the_opposite_face_eV": 2.93, "k_mesh": [4, 4, 1], "largest_force_eV_per_angstrom": 0.019, "relaxation_settled": true, "thickest_mixed_layer_angstrom": 0.0, "contact_atoms": 46, "contact_atoms_over_3.6_angstrom_from_the_semiconductors": 29, "structure_from_the_learned_potential": {"lattice_angstrom": [[6.212, 5.38, 0.0], [-7.765, 2.69, 0.0], [1.577, -0.874, 35.769]], "species": ["Al", "Al", "Al", "Al", "Al", "Al", "Al", "Al", "Pt", "Pt", "Pt", "Pt", "Pt", "Pt", "Al", "Al", "Al", "Al", "Al", "Al", "Al", "N", "N", "N", "N", "N", "N", "N", "Al", "Al", "Al", "Al", "Al", "Al", "Al", "N", "N", "N", "N", "N", "N", "N", "Al", "Al", "Al", "Al", "Al", "Al", "Al", "N", "N", "N", "N", "N", "N", "N", "Al", "Al", "Al", "Al", "Al", "Al", "Al", "N", "N", "N", "N", "N", "N", "N", "Al", "Al", "Al", "Al", "Al", "Al", "Al", "N", "N", "N", "N", "N", "N", "N", "Al", "Al", "Al", "Al", "Al", "Al", "Al", "N", "N", "N", "N", "N", "N", "N", "Al", "Al", "Al", "Al", "Al", "Al", "Al", "N", "N", "N", "N", "N", "N", "N", "Al", "Al", "Al", "Al", "Al", "Al", "Al", "N", "N", "N", "N", "N", "N", "N", "Al", "Al", "Al", "Al", "Al", "Al", "Al", "N", "N", "N", "N", "N", "N", "N", "Al", "Al", "Al", "Al", "Pt", "Pt", "Pt", "Pt", "Al", "Al", "Al", "Al", "Al", "Al", "Al", "Al", "Pt", "Pt", "Pt", "Pt", "Al", "Al", "Al", "Al", "Al", "Al", "Al", "Al", "Pt", "Pt", "Pt", "Pt"], "cartesian_positions_angstrom": [[3.075, 2.683, -15.128], [-0.771, 4.006, -15.119], [2.288, 6.672, -15.113], [6.186, 5.357, -14.826], [1.543, 4.44, -13.453], [-5.144, 3.19, -13.374], [-2.446, 5.479, -13.376], [-1.829, 2.018, -13.357], [-0.669, 4.047, -12.5], [2.998, 2.743, -12.502], [2.248, 6.571, -12.494], [4.613, 5.026, -12.497], [-0.526, 6.86, -12.5], [0.462, 1.499, -12.503], [6.209, 5.378, -10.333], [-3.134, 5.405, -10.296], [-1.516, 2.701, -10.288], [-4.664, 2.66, -10.29], [-0.027, 5.42, -10.278], [1.53, 2.642, -10.275], [3.159, 5.377, -10.269], [-3.104, 3.587, -9.755], [1.569, 6.251, -9.68], [0.018, 3.612, -9.673], [-1.591, 6.276, -9.656], [3.075, 3.584, -9.668], [-1.534, 0.928, -9.653], [-6.196, 3.55, -9.654], [-3.105, 3.588, -7.78], [-1.562, 6.282, -7.743], [-1.542, 0.902, -7.741], [-6.213, 3.575, -7.742], [1.562, 6.271, -7.741], [0.002, 3.597, -7.739], [3.097, 3.581, -7.737], [-4.648, 2.687, -7.187], [-1.556, 2.7, -7.186], [-3.112, 5.371, -7.185], [0.0, 5.388, -7.178], [3.113, 5.376, -7.177], [1.546, 2.684, -7.175], [-1.553, 8.068, -7.162], [-4.654, 2.69, -5.269], [-3.107, 5.375, -5.268], [-1.555, 2.694, -5.268], [0.001, 5.382, -5.264], [0.001, -0.001, -5.259], [1.552, 2.688, -5.263], [3.108, 5.379, -5.264], [-6.209, 3.584, -4.687], [3.106, 3.585, -4.688], [-3.106, 3.586, -4.685], [-1.555, 6.274, -4.687], [-1.553, 0.899, -4.687], [-0.001, 3.587, -4.688], [1.554, 6.276, -4.688], [-6.212, 3.586, -2.781], [3.106, 3.586, -2.781], [-3.106, 3.586, -2.781], [-1.553, 6.276, -2.781], [-1.553, 0.897, -2.781], [0.0, 3.586, -2.781], [1.553, 6.276, -2.781], [-4.659, 2.69, -2.193], [-3.106, 5.38, -2.193], [-1.553, 2.69, -2.193], [0.0, 5.38, -2.193], [0.0, 0.0, -2.193], [1.553, 2.69, -2.193], [3.106, 5.38, -2.193], [-4.659, 2.69, -0.294], [-3.106, 5.38, -0.294], [-1.553, 2.69, -0.294], [0.0, 5.38, -0.294], [0.0, 0.0, -0.294], [1.553, 2.69, -0.294], [3.106, 5.38, -0.294], [-6.212, 3.586, 0.294], [3.106, 3.586, 0.294], [-3.106, 3.586, 0.294], [-1.553, 6.276, 0.294], [-1.553, 0.897, 0.294], [0.0, 3.586, 0.294], [1.553, 6.276, 0.294], [-6.212, 3.586, 2.193], [3.106, 3.586, 2.193], [-3.106, 3.586, 2.193], [-1.553, 6.276, 2.193], [-1.553, 0.897, 2.193], [0.0, 3.586, 2.193], [1.553, 6.276, 2.193], [-4.659, 2.69, 2.781], [-3.106, 5.38, 2.781], [-1.553, 2.69, 2.781], [0.0, 5.38, 2.781], [0.0, 0.0, 2.781], [1.553, 2.69, 2.781], [3.106, 5.38, 2.781], [-4.657, 2.694, 4.674], [-3.11, 5.377, 4.674], [-1.552, 2.69, 4.669], [0.004, 5.377, 4.674], [-0.003, -0.002, 4.674], [1.555, 2.696, 4.674], [3.111, 5.376, 4.674], [-6.218, 3.594, 5.268], [3.106, 3.586, 5.304], [-3.1, 3.585, 5.286], [-1.556, 6.266, 5.268], [-1.555, 0.902, 5.286], [-0.004, 3.581, 5.286], [1.563, 6.278, 5.268], [1.586, 6.289, 7.146], [-6.239, 3.609, 7.146], [-1.558, 6.241, 7.145], [-3.1, 3.587, 7.174], [-0.003, 3.581, 7.174], [-1.556, 0.902, 7.174], [3.106, 3.587, 7.209], [0.039, 5.388, 7.729], [-1.564, 8.031, 7.728], [-4.686, 2.719, 7.728], [3.125, 5.391, 7.817], [1.534, 2.7, 7.816], [-3.105, 5.358, 7.816], [-1.553, 2.69, 7.845], [-4.781, 2.775, 9.574], [0.137, 5.445, 9.574], [-1.563, 7.918, 9.573], [3.171, 5.416, 9.726], [1.492, 2.726, 9.726], [-3.106, 5.308, 9.726], [-1.552, 2.69, 9.76], [-6.368, 3.59, 10.249], [-1.478, 6.138, 10.251], [1.636, 6.41, 10.251], [3.106, 3.586, 10.263], [-3.197, 3.483, 10.37], [-1.415, 0.868, 10.371], [-0.043, 3.718, 10.372], [0.183, 1.0, 11.842], [-0.964, 5.041, 11.845], [-3.894, 2.023, 11.848], [3.1, 3.586, 12.14], [0.712, 3.23, 12.883], [3.986, 5.833, 12.888], [-3.16, 4.384, 12.884], [-0.006, 7.172, 13.063], [-5.516, 4.088, 13.784], [-2.348, 6.63, 13.785], [1.63, 5.414, 13.785], [-1.559, 2.688, 13.821], [0.764, 3.173, 15.412], [-3.134, 4.453, 15.413], [3.919, 5.817, 15.416], [-0.001, 7.171, 15.52], [-1.553, 2.686, 16.37], [-5.466, 4.048, 16.325], [1.582, 5.392, 16.325], [-2.329, 6.688, 16.326], [3.104, 3.583, 17.243], [-0.758, 4.92, 17.27], [-0.02, 0.882, 17.275], [-3.886, 2.261, 17.268], [-1.551, 2.686, 18.938], [-5.454, 4.005, 18.898], [1.545, 5.401, 18.896], [-2.298, 6.72, 18.899], [-3.89, 2.241, 19.865], [-0.003, 0.882, 19.877], [-0.762, 4.933, 19.866], [3.109, 3.579, 19.796]]}, "structure_relaxed_in_r2scan": {"lattice_angstrom": [[6.212, 5.38, 0.0], [-7.765, 2.69, 0.0], [1.528, -0.867, 35.803]], "species": ["Al", "Al", "Al", "Al", "Al", "Al", "Al", "Al", "Pt", "Pt", "Pt", "Pt", "Pt", "Pt", "Al", "Al", "Al", "Al", "Al", "Al", "Al", "N", "N", "N", "N", "N", "N", "N", "Al", "Al", "Al", "Al", "Al", "Al", "Al", "N", "N", "N", "N", "N", "N", "N", "Al", "Al", "Al", "Al", "Al", "Al", "Al", "N", "N", "N", "N", "N", "N", "N", "Al", "Al", "Al", "Al", "Al", "Al", "Al", "N", "N", "N", "N", "N", "N", "N", "Al", "Al", "Al", "Al", "Al", "Al", "Al", "N", "N", "N", "N", "N", "N", "N", "Al", "Al", "Al", "Al", "Al", "Al", "Al", "N", "N", "N", "N", "N", "N", "N", "Al", "Al", "Al", "Al", "Al", "Al", "Al", "N", "N", "N", "N", "N", "N", "N", "Al", "Al", "Al", "Al", "Al", "Al", "Al", "N", "N", "N", "N", "N", "N", "N", "Al", "Al", "Al", "Al", "Al", "Al", "Al", "N", "N", "N", "N", "N", "N", "N", "Al", "Al", "Al", "Al", "Pt", "Pt", "Pt", "Pt", "Al", "Al", "Al", "Al", "Al", "Al", "Al", "Al", "Pt", "Pt", "Pt", "Pt", "Al", "Al", "Al", "Al", "Al", "Al", "Al", "Al", "Pt", "Pt", "Pt", "Pt"], "cartesian_positions_angstrom": [[3.116, 2.669, -15.161], [-0.738, 3.991, -15.151], [2.335, 6.672, -15.157], [6.215, 5.346, -14.86], [1.602, 4.447, -13.452], [-5.139, 3.165, -13.412], [-2.408, 5.477, -13.378], [-1.758, 1.997, -13.383], [-0.62, 4.028, -12.526], [3.039, 2.708, -12.516], [2.301, 6.598, -12.525], [4.631, 5.018, -12.478], [-0.496, 6.84, -12.482], [0.511, 1.477, -12.495], [6.207, 5.377, -10.341], [-3.145, 5.408, -10.306], [-1.519, 2.707, -10.312], [-4.673, 2.653, -10.309], [-0.03, 5.412, -10.284], [1.533, 2.648, -10.285], [3.154, 5.386, -10.277], [-3.111, 3.586, -9.747], [1.558, 6.25, -9.662], [0.016, 3.605, -9.658], [-1.598, 6.273, -9.647], [3.073, 3.596, -9.653], [-1.534, 0.936, -9.647], [-6.197, 3.552, -9.646], [-3.109, 3.587, -7.803], [-1.567, 6.281, -7.758], [-1.546, 0.906, -7.758], [-6.214, 3.576, -7.758], [1.557, 6.271, -7.757], [-0.001, 3.596, -7.756], [3.093, 3.584, -7.753], [-4.65, 2.688, -7.179], [-1.56, 2.703, -7.178], [-3.118, 5.37, -7.178], [-0.004, 5.388, -7.168], [3.111, 5.38, -7.168], [1.544, 2.685, -7.166], [-1.556, 8.07, -7.158], [-4.655, 2.691, -5.276], [-3.11, 5.375, -5.276], [-1.558, 2.695, -5.276], [-0.002, 5.383, -5.27], [-0.002, 0.0, -5.267], [1.549, 2.688, -5.269], [3.107, 5.38, -5.27], [-6.21, 3.584, -4.679], [3.104, 3.586, -4.68], [-3.108, 3.587, -4.677], [-1.558, 6.275, -4.679], [-1.554, 0.901, -4.679], [-0.003, 3.588, -4.68], [1.553, 6.277, -4.68], [-6.212, 3.586, -2.781], [3.106, 3.586, -2.781], [-3.106, 3.586, -2.781], [-1.553, 6.276, -2.781], [-1.553, 0.897, -2.781], [0.0, 3.586, -2.781], [1.553, 6.276, -2.781], [-4.659, 2.69, -2.193], [-3.106, 5.38, -2.193], [-1.553, 2.69, -2.193], [0.0, 5.38, -2.193], [0.0, 0.0, -2.193], [1.553, 2.69, -2.193], [3.106, 5.38, -2.193], [-4.659, 2.69, -0.294], [-3.106, 5.38, -0.294], [-1.553, 2.69, -0.294], [0.0, 5.38, -0.294], [0.0, 0.0, -0.294], [1.553, 2.69, -0.294], [3.106, 5.38, -0.294], [-6.212, 3.586, 0.294], [3.106, 3.586, 0.294], [-3.106, 3.586, 0.294], [-1.553, 6.276, 0.294], [-1.553, 0.897, 0.294], [0.0, 3.586, 0.294], [1.553, 6.276, 0.294], [-6.212, 3.586, 2.193], [3.106, 3.586, 2.193], [-3.106, 3.586, 2.193], [-1.553, 6.276, 2.193], [-1.553, 0.897, 2.193], [0.0, 3.586, 2.193], [1.553, 6.276, 2.193], [-4.659, 2.69, 2.781], [-3.106, 5.38, 2.781], [-1.553, 2.69, 2.781], [0.0, 5.38, 2.781], [0.0, 0.0, 2.781], [1.553, 2.69, 2.781], [3.106, 5.38, 2.781], [-4.658, 2.696, 4.68], [-3.111, 5.377, 4.679], [-1.552, 2.69, 4.677], [0.006, 5.377, 4.68], [-0.003, -0.002, 4.681], [1.555, 2.697, 4.679], [3.112, 5.376, 4.679], [-6.218, 3.596, 5.259], [3.107, 3.587, 5.296], [-3.101, 3.587, 5.277], [-1.555, 6.265, 5.258], [-1.554, 0.901, 5.276], [-0.001, 3.583, 5.276], [1.566, 6.28, 5.26], [1.589, 6.29, 7.151], [-6.237, 3.61, 7.15], [-1.556, 6.24, 7.148], [-3.101, 3.589, 7.178], [0.001, 3.583, 7.177], [-1.554, 0.901, 7.176], [3.107, 3.588, 7.215], [0.042, 5.392, 7.707], [-1.56, 8.029, 7.701], [-4.687, 2.718, 7.708], [3.125, 5.39, 7.803], [1.538, 2.701, 7.802], [-3.105, 5.362, 7.801], [-1.552, 2.691, 7.8], [-4.776, 2.777, 9.571], [0.138, 5.441, 9.569], [-1.562, 7.923, 9.559], [3.181, 5.422, 9.737], [1.484, 2.731, 9.735], [-3.107, 5.301, 9.734], [-1.552, 2.692, 9.736], [-6.371, 3.593, 10.224], [-1.478, 6.138, 10.222], [1.641, 6.411, 10.228], [3.106, 3.589, 10.26], [-3.193, 3.478, 10.309], [-1.401, 0.877, 10.306], [-0.053, 3.722, 10.313], [0.174, 0.99, 11.829], [-0.973, 5.067, 11.842], [-3.91, 2.01, 11.858], [3.102, 3.586, 12.145], [0.701, 3.23, 12.887], [3.986, 5.826, 12.91], [-3.167, 4.377, 12.886], [-0.016, 7.172, 13.048], [-5.524, 4.085, 13.785], [-2.36, 6.624, 13.798], [1.617, 5.416, 13.8], [-1.567, 2.684, 13.826], [0.768, 3.171, 15.424], [-3.137, 4.453, 15.424], [3.911, 5.807, 15.439], [0.003, 7.162, 15.524], [-1.567, 2.68, 16.337], [-5.491, 4.04, 16.302], [1.563, 5.389, 16.316], [-2.344, 6.674, 16.328], [3.072, 3.57, 17.278], [-0.769, 4.911, 17.322], [-0.022, 0.876, 17.322], [-3.907, 2.247, 17.302], [-1.54, 2.685, 18.915], [-5.454, 4.008, 18.885], [1.554, 5.388, 18.888], [-2.292, 6.715, 18.894], [-3.884, 2.242, 19.879], [0.002, 0.875, 19.894], [-0.757, 4.935, 19.904], [3.115, 3.576, 19.825]]}}], "notes_on_the_results": {"notes": ["the search could add or remove atoms at the chemical potentials given, as if from a reservoir, and the interface energy includes what that gained; had the two crystals been their only source, with pure elements left over, the same cells would give 2.82 J/m², or less if those elements reacted in turn"]}, "run_times": ["structure search with the learned potential PET-MAD (172 atoms): 555 s on 16 vCPUs (Intel Xeon).", "r²SCAN relaxation in our DFT code (172 atoms): 132 s on 16 vCPUs (AMD EPYC).", "r²SCAN single point in our DFT code (172 atoms): 508 s on 16 vCPUs (Intel Xeon)."]}